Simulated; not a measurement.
{"formula": "MoSeS", "space_group": "R3m", "property": "relaxed structure and formation energy", "method": {"name": "r²SCAN+rVV10", "program": "dft", "known_error": "On layered crystals in our tests, it missed measured formation enthalpies by 0.08 eV per atom and volumes by 1.9% on average. Its competing phases and elements may have used one too. Put on one zero, their energies agreed within 0.13 meV per atom in nine of ten, but about one magnetic run in fifty ended in another state."}, "notes": ["A learned potential took the relaxation's first steps, and DFT finished it. No distortion of lower symmetry was looked for, except any that an order of spins or orbitals brings, so the crystal may be unstable against one.", "The hull is built from a list of measured and predicted phases of these elements, in the same method. Most of those were relaxed by a learned potential and then loosely by DFT, which in a few left the potential's cell as it was.", "In our tests the cohesive energies of 22 transition metals missed by 0.4 eV per atom on average, and a compound carries its elements' errors in proportion.", "The formation energy is relative to bcc Mo, trigonal Se and orthorhombic S₈."], "caution": "Some of these results are doubtful; see the notes after them.", "values": {"formation_energy_eV_per_atom": -0.867, "energy_above_hull_meV_per_atom": 7, "cohesive_energy_eV_per_atom": 4.79, "band_gap_eV": 0.93, "gap_is_direct": false, "least_direct_gap_eV": 1.68, "density_g_per_cm3": 5.96, "volume_Å3_per_atom": 19.21, "magnetic_order": "none", "dimensions_of_bonding": 2, "is_polar": true, "nearest_neighbours_Å": {"Mo–S": 2.41, "Mo–Se": 2.52}, "neighbours": {"Mo": "3 S at 2.41 Å, 3 Se at 2.52 Å and 6 Mo at 3.24 Å [MoS₃Se₃ trigonal prism]", "Se": "3 Mo at 2.52 Å", "S": "3 Mo at 2.41 Å"}, "lowest_mixture_of_other_formulas": [{"formula": "Mo3Se4S2", "space_group": "Cmcm", "share_of_atoms": 0.75, "formation_energy_eV_per_atom": -0.834, "structure_is_from": "our own calculations"}, {"formula": "MoS2", "space_group": "P6_3/mmc", "share_of_atoms": 0.25, "formation_energy_eV_per_atom": -0.991, "structure_is_from": "the Materials Project"}], "energy_above_that_mixture_meV_per_atom": 7}, "measured": ["Measured on MoSSe (P3m1): band gap 1.96 eV (film, 1 layer, 13 K, scanning tunnelling spectroscopy).", "Measured on MoSSe (P3m1): optical gap 1.68 eV (film, 1 layer, photoluminescence)."], "structure": {"cell": {"a": 3.24, "c": 19.014}, "sites": [["Mo", "3a", 0, 0, 0], ["Se", "3a", 0, 0, 0.4223], ["S", "3a", 0, 0, 0.2534]], "relaxed_in": "r²SCAN+rVV10", "before_relaxation": {"source": "a calculated one from the Open Quantum Materials Database", "space_group": "R3m", "cell": {"a": 3.253, "c": 19.459}, "sites": [["Mo", "3a", 0, 0, 0], ["Se", "3a", 0, 0, 0.4211], ["S", "3a", 0, 0, 0.2549]]}}, "notes_on_the_results": {"notes": ["Through its 3 Se and 3 S, Mo shares edges with 6 Mo.", "The strongest bonds, judged by their lengths, form layers, and the shortest contact between those is Se–S at 3.64 Å.", "Another structure of this formula, one from the Materials Project in space group P-6m2, lies 6 meV per atom above the crystal.", "No moments survive from a start with parallel spins.", "The band gap is indirect, from the zone-boundary point k = (0, 0, 1.5) to a point near k = (0.18, 0.18, 0). The least direct gap lies at a point near k = (0.33, 0.33, 0.5). Here k is in the reciprocal axes of the conventional cell.", "At its size, the gap in r²SCAN+rVV10 is typically 20 to 40% too narrow, by our tests, and can be under half the real one."]}, "run_times": {"relaxation_and_ground_state": ["The learned potential PET-MAD, first guess at the structure, which DFT may not use (3 atoms): 12 s on 4 vCPUs (Intel Xeon).", "r²SCAN+rVV10 single point (3 atoms, 196 k-points, spin-polarised): 4 s on 4 vCPUs (AMD EPYC).", "r²SCAN+rVV10 relaxation, 3 runs (3 atoms): from 4 s (196 k-points, 2 steps) to 8 s (722 k-points, 4 steps) on 4 vCPUs (AMD EPYC), summing to 19 s.", "r²SCAN+rVV10 single point with band energies, 2 runs (3 atoms, 400 k-points): 4 s (bands at 19 k-points) and 6 s (bands at 277 k-points) on 4 vCPUs (AMD EPYC).", "Together these used 3.0 vCPU-minutes."]}}